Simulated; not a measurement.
{"title": "A matched pair for the selective deposition of Ru: Ru(EtCp)₂, with no inhibitor, on Ru(0001) and on HfO₂", "precursor": "Ru(EtCp)₂ [bis(ethylcyclopentadienyl)ruthenium]", "co-reactant": "H₂ [hydrogen]", "series": ["Selective deposition: each precursor, with no inhibitor, on two surfaces. The first is bare Ru(0001), and the second is amorphous HfO₂ with 6.7 OH per nm²", "Selective deposition: Ru(EtCp)₂ [bis(ethylcyclopentadienyl)ruthenium], with no inhibitor, on two surfaces. The first is bare Ru(0001), and the second is each member in turn"], "method": "Plane-wave PAW DFT, on periodic slabs. Learned potentials quenched any glass and proposed the poses and paths, and r²SCAN+rVV10 refined the lowest, so it gives the structures, bond lengths and charges. The other functionals' energies are single points on those structures, with hybrids only where the slab has a gap. A lower pose or path may exist, and only a few sorts of first reaction were searched.", "known_errors": "Such calculations failed our test of whether they predict a measured selectivity. A kinetic rule, which we fixed beforehand, turned their energies into a call of growth on one surface, on the other, or with no selectivity. It was right for 22 of 50 published cases (44%), where always saying “no selectivity” is right for 25. Of the 25 selective cases it got 6 and had 3 backwards, and it called 9 of the other 25 selective. Where all the functionals agreed it was right for 19 of 38. On 24 further cases it got 11, as does that same guess. This tests the slabs, the energies and that rule together, and says nothing of any one energy's accuracy. The simpler comparisons of rates that are given here weren't tested themselves, and neither they nor the methods' agreement should be read as a forecast of whether or where a film grows. Each surface is one small, ideal patch, which is taken to stay as it is. A rate is that of the most reactive site that was found, however scarce, so a face with few such sites can seem as reactive as one with many. Steps, grain boundaries, dirt, later reactions, the precursor's decomposition in the gas and the growth of nuclei are left out, so a ratio of first steps' rates isn't a film's selectivity. This method's transition states missed our check against measurements: r²SCAN+rVV10 put 18 of 19, mostly of small molecules on silicon and metals, lower against the gas than experiments do, and was off by 0.38 eV on average (76% of their mean size, or 3.7 decades in a rate at 250 °C), and rev-vdW-DF2 by 0.30 eV (59%). A second check judged r²SCAN+rVV10's mean errors by pass marks that we fixed beforehand. Its measurements are mostly of small molecules, and its desorptions mostly of weakly bound ones, near 200 K. The 55 free-energy barriers to desorption from metals were 22% off, mostly too high, which passes, but is no better than guessing one value for all (rev-vdW-DF2 was 30% off, mostly too low, and misses). Without Au and Ag r²SCAN+rVV10's error is 32%, which would miss. The 31 on bare oxides and graphite were 18% off, which passes (rev-vdW-DF2 was 29% off, and misses). The 20 prefactors of desorption were 1.5 decades off, mostly too high, which only just passes, but is no better than guessing one value for all. The 16 free-energy barriers to a first reaction on metals were 26% off, mostly too low, which misses (rev-vdW-DF2 was 26% off, mostly too low, and misses). The 14 free-energy barriers to a layer's decomposition on metals were 51% off, mostly too high, which misses, and is no better than guessing one value for all (rev-vdW-DF2 was 50% off, and misses). The worst was four times too high, in a perfect layer that left its fragments no free site, and 3 more layers gave no value. The 10 chances that a precursor reacts at a collision were 4.2 decades off, too high in 8, which misses, and is no better than guessing one value for all (rev-vdW-DF2 was 4.0 decades off, too high in 8, and misses). About half of those references are our estimates from the dose that saturates a face, whereas the calculation is for its best site. The 12 chances that H₂ or CH₄ reacts at a collision with a metal were 1.6 decades off, too high in 12, which passes (rev-vdW-DF2 was 1.0 decades off, too high in 10, and passes). The 43 full layers' densities were 27% off, which misses. On metals the outcome was right for 42 of 43 molecules that react on heating, and 18 of 27 that leave whole, which misses. Another 5 of its slowest cases hadn't ended. No rate was checked for a precursor of Mo, Ru or Hf, on a native oxide, or for any precursor on a layer.", "definitions": "Energies are electronic ones, in eV, with no zero-point term. A binding energy, a top and a reaction energy count from the surface and the molecule apart, and are negative where they lie lower. A reaction's top is its highest saddle, or what stands in for one, and its products may lie higher still. Its barrier is that top above the whole molecule's bound state, as it's given. No barrier was searched between that state and the gas or a path's start, so the desorption barrier is taken as the binding's size. A reaction's values are those of the site where its path was followed, and its product may lie lower at another. A table of the fastest reaction's rates takes each method's own fastest at each temperature. A star marks what is bound to the surface, and ·H a molecule or ligand that has taken up a hydrogen.", "rates": {"about": "Rates are by transition-state theory, from each named method's energies on r²SCAN+rVV10's structures, with a value for each temperature. The spread is the range of the methods' logarithms. rev-vdW-DF2 and optB88-vdW are close kin, so their agreement shows little. Gases are ideal, with their translation, rigid rotation, symmetry number and spin. Calculated vibrations are r²SCAN+rVV10's harmonic ones, of the whole molecule and of the surface's light atoms that it engages. A small imaginary one counts as real, and any under 50 cm⁻¹ is raised to that. Estimated vibrations come from a rule of ours, which turns a gas's rigid motions into soft vibrations and is fitted to calculated ones, so their prefactors are only typical ones. On 919 calculated states, most of them outside that fit, it misses the free energy's thermal part by 12% on average (about 13-fold in a rate at 280 °C), and by far more with bulky ligands, so it's shifted to match a like calculated state where there is one. Where H₂ meets a precursor's fragment, the estimate for a top or an added product is instead the median of the like calculated ones, which misses those by 7% on average. Every site is taken to cover 0.2 nm², to match the calculated one, to ignore its neighbours and to trap each molecule that strikes it while it's empty. Desorption follows from that by detailed balance. “At once” marks a constant over kT/h, about 10¹³ s⁻¹, where this theory fails and no spread is given. A reaction's rate is how fast an unreacted site is converted for good, if that were its only reaction. A product can fall back until its by-product leaves, or until a further step uses it up, which is assumed to take a second. Only the time that a site spends unreacted is counted, so a rate can exceed that step's. An H atom that splits off an arriving molecule on a metal is assumed not to return. The rate includes the wait for a molecule, so it can't exceed the collisions, and methods that all reach that limit may still differ on the barrier. Tunnelling, other conformers and a weakly bound molecule's free gliding are left out, so the spread isn't the whole error. These are single steps on an ideal face, and not rates of growth.", "celsius": [150, 250, 350], "pressures_Pa": {"precursor": 10, "co-reactant": 100}}, "surfaces": {"Ru(0001)": {"is": "bare Ru(0001)", "work_function_eV": {"r²SCAN+rVV10": 5.15}}, "HfO₂": {"is": "amorphous HfO₂ with 6.7 OH per nm²", "note": "This is one patch of 1.2 nm² of one glass, whose sites differ from each other and from other patches'.", "slab's_band_edges_from_the_vacuum_eV": {"r²SCAN+rVV10": {"highest_filled": -5.69, "lowest_empty": -1.4}, "HSE06-D3(BJ)": {"highest_filled": -6.39, "lowest_empty": -1.07}}}}, "precursor_on_the_clean_surfaces": {"Ru(0001)": {"cell": "1.01 nm², 64 atoms before the gas, 3×3 k-points and 510 eV", "doubts": ["Some of these results are doubtful; see the notes after them."], "whole_molecule": {"held_by": "3 bonds between its Ru and the face's Ru and 5 bonds between its C and the face's Ru", "shortest_distances_Å": {"its Ru to the face's Ru": 2.56, "its C to the face's Ru": 2.14}, "its_most_stretched_bond": "Ru–C, by 114%", "bader_charge_of_the_bound_molecule_e": -0.38, "binding_energy_eV": {"r²SCAN+rVV10": -3.15, "rev-vdW-DF2": -2.7, "optB88-vdW": -2.62, "spread": "0.53 eV (17%)"}, "vibrations": "calculated", "desorption": {"log10_prefactor_per_second_at_250_C": 18.1, "log10_rate_constant_per_second": {"r²SCAN+rVV10": [-20.3, -13.0, -8.0], "rev-vdW-DF2": [-15.0, -8.6, -4.3], "optB88-vdW": [-14.0, -7.9, -3.7], "spread": [6.3, 5.1, 4.3]}}}, "fastest_reaction_by_r²SCAN+rVV10_at_250_C": {"equation": "Ru(EtCp)₂ → C₁₄H₁₇Ru* + H*, by C–H scission", "doubts": ["Its top is the highest structure on the lowest way through all that DFT's search calculated, and may be no true saddle.", "Some of these results are doubtful; see the notes after them."], "sort": "scission of one of its C–H bonds", "lengths_at_its_top_Å": {"C–H, parting": 1.44}, "bader_charge_of_the_gas's_atoms_at_its_end_e": -0.59, "barrier_eV": {"r²SCAN+rVV10": 0.21, "rev-vdW-DF2": 0.18, "optB88-vdW": 0.22, "spread": "0.04 eV (19%)"}, "reaction_energy_eV": {"r²SCAN+rVV10": -3.94, "rev-vdW-DF2": -3.44, "optB88-vdW": -3.31, "spread": "0.63 eV (16%)"}, "vibrations": "calculated", "log10_prefactor_per_second_at_250_C": 13.0, "notes_on_the_results": {"doubts": ["An approximate top stands in for its transition state, so its rate is rough.", "On its path the molecule comes near its periodic image, so the values include that contact."]}}, "log10_rate_of_the_fastest_reaction_per_site_per_second": {"r²SCAN+rVV10": [4.2, 4.1, 4.1], "rev-vdW-DF2": [4.2, 4.1, 4.1], "optB88-vdW": [4.2, 4.1, 4.1], "spread": [0.0, 0.0, 0.0]}, "other_reactions": [{"equation": "Ru(EtCp)₂ → Ru(EtCp)* + EtCp*", "no_result": "DFT followed it, but its top, its product or its rate was unsound, so its values are left out. As calculated it wasn't clearly faster than those that are given, though it might be."}], "notes_on_the_results": {"doubts": ["The bound molecule comes within 2.3 Å of its periodic image, so its energy includes that contact.", "The bound molecule has a bond far longer than in the gas (Ru–C, by 114%), so it's only loosely called whole. Its binding, and the barriers that count from it, are those of a molecule that has already opened or partly come apart."]}}, "HfO₂": {"cell": "1.19 nm², 105 atoms before the gas, 1×1 k-points and 540 eV", "doubts": ["Some of these results are doubtful; see the notes after them."], "whole_molecule": {"held_by": "no bond or hydrogen bond, going by distances", "shortest_distances_Å": {"its H to the face's Hf": 2.99}, "bader_charge_of_the_bound_molecule_e": 0.01, "binding_energy_eV": {"r²SCAN+rVV10": -1.4, "rev-vdW-DF2": -1.16, "optB88-vdW": -1.54, "HSE06-D3(BJ)": -1.65, "ωB97M-V": -1.52, "spread": "0.49 eV (35%)"}, "vibrations": "calculated", "desorption": {"log10_prefactor_per_second_at_250_C": 17.6, "log10_rate_constant_per_second": {"r²SCAN+rVV10": [2.2, 5.2, 7.2], "rev-vdW-DF2": [5.0, 7.5, 9.1], "optB88-vdW": [0.5, 3.8, 6.0], "HSE06-D3(BJ)": [-0.7, 2.8, 5.2], "ωB97M-V": [0.8, 4.0, 6.2], "spread": [5.7, 4.7, 3.9]}}}, "fastest_reaction_by_r²SCAN+rVV10_at_250_C": {"equation": "O–H* + Ru(EtCp)₂ → O–Ru(EtCp)* + EtCpH", "sort": "exchange of its EtCp with the face's O–H", "lengths_at_its_top_Å": {"O–H, parting": 1.8, "H–C, forming": 1.14, "Ru–O, forming": 2.99}, "barrier_eV": {"r²SCAN+rVV10": 2.07, "rev-vdW-DF2": 1.98, "optB88-vdW": 1.95, "HSE06-D3(BJ)": 2.37, "ωB97M-V": 2.43, "spread": "0.48 eV (23%)"}, "reaction_energy_with_the_by_product_in_the_gas_eV": {"r²SCAN+rVV10": 1.28, "rev-vdW-DF2": 1.4, "optB88-vdW": 1.08, "HSE06-D3(BJ)": 1.24, "ωB97M-V": 1.3, "spread": "0.32 eV (25%)"}, "desorption_barrier_of_the_by_product_eV": {"r²SCAN+rVV10": 1.38, "rev-vdW-DF2": 1.33, "optB88-vdW": 1.45, "HSE06-D3(BJ)": 1.23, "ωB97M-V": 1.15, "spread": "0.30 eV (22%)"}, "vibrations": "calculated", "log10_prefactor_per_second_at_250_C": 11.8}, "log10_rate_of_the_fastest_reaction_per_site_per_second": {"r²SCAN+rVV10": [-13.1, -8.9, -7.6], "rev-vdW-DF2": [-12.7, -10.2, -8.8], "optB88-vdW": [-12.5, -7.1, -5.5], "HSE06-D3(BJ)": [-16.0, -10.6, -8.0], "ωB97M-V": [-16.5, -11.3, -9.5], "spread": [4.0, 4.2, 4.0]}, "other_reactions": [{"equation": "Ru(EtCp)₂ → Ru(EtCp)* + EtCp*", "doubts": ["Some of these results are doubtful; see the notes after them."], "r²SCAN+rVV10": {"reaction_energy_eV": 1.53}, "notes_on_the_results": {"doubts": ["At 250 °C its product mostly falls back.", "Its saddle is very loose, or another motion's."]}}], "notes_on_the_results": {"doubts": ["The bound molecule comes within 2.5 Å of its periodic image, so its energy includes that contact."]}}}, "co_reactant_on_the_clean_surface": {"Ru(0001)": {"cell": "1.01 nm², 64 atoms before the gas, 3×3 k-points and 510 eV", "doubts": ["Some of these results are doubtful; see the notes after them."], "whole_molecule": {"held_by": "2 bonds between its H and the face's Ru", "shortest_distances_Å": {"its H to the face's Ru": 1.7}, "its_most_stretched_bond": "H–H, by 28%", "bader_charge_of_the_bound_molecule_e": -0.07, "binding_energy_eV": {"r²SCAN+rVV10": -0.68, "rev-vdW-DF2": -0.51, "optB88-vdW": -0.43, "spread": "0.25 eV (37%)"}, "vibrations": "calculated", "desorption": {"log10_prefactor_per_second_at_250_C": 14.7, "log10_rate_constant_per_second": {"r²SCAN+rVV10": [7.1, 8.5, 9.5], "rev-vdW-DF2": [9.1, 10.2, 10.9], "optB88-vdW": [10.1, 11.0, 11.6], "spread": [3.0, 2.5, 2.1]}}}, "fastest_reaction_by_r²SCAN+rVV10_at_250_C": {"equation": "H₂ → H* + H*", "doubts": ["Some of these results are doubtful; see the notes after them."], "sort": "scission of its H–H bond", "lengths_at_its_top_Å": {"H–H, parting": 1.17}, "bader_charge_of_the_gas's_atoms_at_its_end_e": -0.56, "barrier_eV": {"r²SCAN+rVV10": 0.02, "rev-vdW-DF2": 0.03, "optB88-vdW": 0.04, "spread": "0.02 eV"}, "top_eV": {"r²SCAN+rVV10": -0.66, "rev-vdW-DF2": -0.48, "optB88-vdW": -0.38, "spread": "0.28 eV (42%)"}, "reaction_energy_eV": {"r²SCAN+rVV10": -1.38, "rev-vdW-DF2": -1.17, "optB88-vdW": -1.04, "spread": "0.34 eV (25%)"}, "vibrations": "calculated", "notes_on_the_results": {"doubts": ["By r²SCAN+rVV10 at 250 °C its H could return within a second, so its rate holds only if that H is carried off."]}}, "log10_rate_of_the_fastest_reaction_per_site_per_second": {"r²SCAN+rVV10": [6.3, 6.2, 6.2], "rev-vdW-DF2": [6.3, 6.2, 6.2], "optB88-vdW": [6.3, 6.2, 6.2], "spread": [0.0, 0.0, 0.0]}, "notes_on_the_results": {"doubts": ["The bound molecule has a bond far longer than in the gas (H–H, by 28%), so it's only loosely called whole."]}}}, "co_reactant_on_what_the_precursor_leaves_at_250_C": {"HfO₂": {"the_fragment": "It's the product of O–H* + Ru(EtCp)₂ → O–Ru(EtCp)* + EtCpH. The fragment is taken as given. By r²SCAN+rVV10 at 250 °C and 10 Pa it forms at 10^-8.9 s⁻¹ for each site. An atom that is called the face's may be the fragment's.", "cell": "1.19 nm², 121 atoms before the gas, 1×1 k-points and 540 eV", "doubts": ["Some of these results are doubtful; see the notes after them."], "whole_molecule": {"held_by": "2 bonds between its H and the face's Ru", "shortest_distances_Å": {"its H to the face's Ru": 1.7}, "its_most_stretched_bond": "H–H, by 20%", "bader_charge_of_the_bound_molecule_e": -0.07, "binding_energy_eV": {"r²SCAN+rVV10": -0.27, "rev-vdW-DF2": -0.17, "optB88-vdW": -0.16, "HSE06-D3(BJ)": -0.24, "ωB97M-V": -0.26, "spread": "0.11 eV (41%)"}, "vibrations": "calculated", "desorption": {"log10_rate_constant_per_second": {"r²SCAN+rVV10": ["at once", "at once", "at once"], "rev-vdW-DF2": ["at once", "at once", "at once"], "optB88-vdW": ["at once", "at once", "at once"], "HSE06-D3(BJ)": ["at once", "at once", "at once"], "ωB97M-V": ["at once", "at once", "at once"]}}}, "fastest_reaction_by_r²SCAN+rVV10_at_250_C": {"equation": "Ru(EtCp)* + H₂ → RuH(EtCp)* + H*, with that H on an atom that held the fragment (one of its paths)", "doubts": ["Some of these results are doubtful; see the notes after them."], "sort": "scission of its H–H bond across the fragment's bond to the face", "lengths_at_its_top_Å": {"H–H, parting": 1.02, "H–O, forming": 1.31, "Ru–H, forming": 1.73}, "bader_charge_of_the_gas's_atoms_at_its_end_e": 0.26, "barrier_eV": {"r²SCAN+rVV10": 1.46, "rev-vdW-DF2": 1.35, "optB88-vdW": 1.37, "HSE06-D3(BJ)": 1.36, "ωB97M-V": 1.6, "spread": "0.25 eV (17%)"}, "top_eV": {"r²SCAN+rVV10": 1.19, "rev-vdW-DF2": 1.18, "optB88-vdW": 1.21, "HSE06-D3(BJ)": 1.12, "ωB97M-V": 1.34, "spread": "0.22 eV (18%)"}, "reaction_energy_eV": {"r²SCAN+rVV10": 0.27, "rev-vdW-DF2": 0.3, "optB88-vdW": 0.33, "HSE06-D3(BJ)": 0.15, "ωB97M-V": 0.27, "spread": "0.18 eV (67%)"}, "vibrations": "calculated", "log10_prefactor_per_second_at_250_C": 13.1, "notes_on_the_results": {"doubts": ["By r²SCAN+rVV10 at 250 °C its product mostly falls back, so its rate rests on the assumed further step, and would be higher if that is quicker.", "A stretch of its way has no located saddle, and a higher one may lie there."]}}, "log10_rate_of_the_fastest_reaction_per_site_per_second": {"r²SCAN+rVV10": [-14.6, -13.7, -11.2], "rev-vdW-DF2": [-15.0, -13.8, -10.0], "optB88-vdW": [-15.3, -14.2, -11.0], "HSE06-D3(BJ)": [-13.2, -12.5, -11.8], "ωB97M-V": [-14.6, -13.7, -12.4], "spread": [2.1, 1.7, 2.4]}, "other_reactions": [{"equation": "Ru(EtCp)* + H₂ → RuH(EtCp)* + H*, with that H on an atom that held the fragment (one of its paths)", "r²SCAN+rVV10": {"top_eV": 0.48, "reaction_energy_eV": 0.44}, "notes_on_the_results": {"doubts": ["At 250 °C its product mostly falls back."]}}, {"equation": "Ru(EtCp)* + H₂ → RuH* + EtCpH", "doubts": ["Its top is the highest structure on the lowest way through all that DFT's search calculated, and may be no true saddle.", "Some of these results are doubtful; see the notes after them."], "r²SCAN+rVV10": {"top_eV": 1.18, "reaction_energy_with_the_by_product_in_the_gas_eV": 2.54, "the_same_with_the_product_settled_to_a_lower_form_which_the_rates_do_not_use_eV": 2.43}, "notes_on_the_results": {"doubts": ["Its rate has the by-product leave before the product takes its settled form. If the two go together, the reaction may last more readily than its rate says, by up to 1.0 decades in r²SCAN+rVV10 at 250 °C."]}}], "notes_on_the_results": {"doubts": ["The bound molecule has a bond far longer than in the gas (H–H, by 20%), so it's only loosely called whole."]}}}, "comparison": {"about": "These are calculated steps on ideal slabs, and no forecast of whether or where a film grows, even where the methods agree. A rule that we built on such steps called 22 of 50 published cases of selective deposition rightly (44%), where always saying “no selectivity” gets 25. What follows comes from the same states as the rates above. The precursor's uptake is how often an empty site gains it for at least a second. Where the bound molecule stays that long, every collision is assumed to count, less any that a calculated saddle before that state turns back. Otherwise it's the collisions times the chance of its likeliest reaction that leaves its central atom there. It has a range where a product can fall back or carry that atom off, or where the whole molecule, if it ignored its neighbours, would fill most sites but leaves within a second, as the further step that uses that state up takes a second or no time. Where r²SCAN+rVV10 has a by-product leave within that second, its calculated exit is the further step, and gives no range.", "log10_of_the_precursor's_uptake_on_Ru(0001)_over_that_on_HfO₂": {"r²SCAN+rVV10": ["0.0 to 15.3", 13.0, 11.7], "rev-vdW-DF2": [16.9, 14.3, 12.9], "optB88-vdW": ["0.0 to 13.0", "0.0 to 10.7", 9.6], "spread": [16.9, 14.3, 3.3]}, "at_250_C": "By r²SCAN+rVV10, on Ru(0001) the precursor binds by 3.2 eV and stays, and is assumed to be taken up at every collision, which is an upper limit, as any barrier on its way in is left out. On Ru(0001) its bound state already has a bond far longer than in the gas, and so is partly reacted. On HfO₂ the precursor is taken up by reacting (O–H* + Ru(EtCp)₂ → O–Ru(EtCp)* + EtCpH), at about 10^-9 s⁻¹. Its calculated uptake is at least tenfold faster on Ru(0001) by r²SCAN+rVV10 and rev-vdW-DF2, but left undecided between the two by optB88-vdW."}}